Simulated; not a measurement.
{"formula": "TiV2S6", "space_group": "C2/m", "property": "electric field gradients and quadrupole couplings", "method": {"name": "r²SCAN+rVV10", "program": "dft", "known_error": "In our tests on 74 crystals, none a known magnet or with a U, 83 quadrupole couplings lay typically 10% from the measured ones, but small ones can be far off, and in four salts with nearly degenerate d orbitals Fe's Mössbauer splittings were mostly 1.6 to 3 times too large."}, "notes": ["The gradients are for atoms at rest. Vzz is the tensor's principal value of largest size. A coupling is the size of eQVzz/h, for the isotope's tabulated quadrupole moment Q (Stone, IAEA, INDC(NDS)-0833, 2021). A site's number counts its element's sites in the structure's order.", "The gradients are those of the magnetic state, whose order, uneven filling of the orbitals or slight distortion can give a site a gradient or an asymmetry that the structure's symmetry forbids. Where it makes a site's atoms differ, the largest is given. An NQR line leaves out the hyperfine field of that order, which would split it.", "The remaining notes are on the crystal's structure and ground state.", "Without a U, r²SCAN+rVV10 can turn an insulating sulfide or selenide with moments into a metal, as r²SCAN did GaV₄S₈ in our tests, though most such metals had no gap in HSE06 either.", "r²SCAN+rVV10 can give a metal moments that are too large, or that the real one lacks, and can choose the wrong order."], "caution": "Some of these results are doubtful; see the notes after them.", "structure": {"cell": {"a": 15.317, "b": 3.283, "c": 7.055, "beta": 108.88}, "sites": [["Ti", "2a", 0, 0, 0], ["V", "4i", 0.327, 0, 0.6584], ["S", "4i", 0.1665, 0, 0.0954], ["S", "4i", 0.168, 0, 0.5798], ["S", "4i", 0.4944, 0, 0.7501]], "relaxed_in": "r²SCAN+rVV10", "starting_structure": "a calculated one from the Alexandria database"}, "values": {"sites": {"Ti": {"Vzz_1e21_V_per_m2": -2.83, "asymmetry": 0.76, "isotope": "49Ti", "quadrupole_coupling_size_MHz": 16.9, "highest_NQR_line_MHz": 3.39}, "V": {"Vzz_1e21_V_per_m2": -4.15, "asymmetry": 0.31, "Vzz_axis": "at 42° to its shortest bond (to S)", "isotope": "51V", "quadrupole_coupling_size_MHz": 5.22, "highest_NQR_line_MHz": 1.11}, "S1": {"Vzz_1e21_V_per_m2": -3.43, "asymmetry": 0.57, "isotope": "33S", "quadrupole_coupling_size_MHz": 5.75, "highest_NQR_line_MHz": 3.03}, "S2": {"Vzz_1e21_V_per_m2": -4.39, "asymmetry": 0.1, "isotope": "33S", "quadrupole_coupling_size_MHz": 7.37, "highest_NQR_line_MHz": 3.69}, "S3": {"Vzz_1e21_V_per_m2": -3.67, "asymmetry": 0.79, "isotope": "33S", "quadrupole_coupling_size_MHz": 6.15, "highest_NQR_line_MHz": 3.38}}}, "ground_state": {"method": "r²SCAN+rVV10", "program": "dft", "energy_above_hull_meV_per_atom": 38, "magnetic_order": "ferromagnetic", "kind_of_order_is_decided_in_this_method": false}, "notes_on_the_results": {"notes": ["By Löwdin's projections, V's d orbitals hold 3.71 electrons, and dxy + dx²−y² − (dxz + dyz)/2 − dz² is −0.12, with z along the axis of Vzz. These counts move charge from anions to cations, so they compare only between sites with like neighbours, and to about 0.03 electron. A positive imbalance makes Vzz more positive, but uneven p orbitals, which aren't counted, often outweigh it.", "At Ti, S1, S2 and S3, a coarser mesh of k-points may change the gradient by up to a quarter, or by 0.04 × 10²¹ V/m² where it is small.", "The remaining notes are on the crystal's structure and ground state.", "The magnetic order is undecided, since the lowest states are too close to rank with confidence."]}, "run_times": {"this_property": ["r²SCAN+rVV10 single point with electric field gradients, 2 runs (9 atoms, spin-polarised): 67 s (1,323 k-points) and 2.2 min (2,592 k-points) on 16 vCPUs (AMD EPYC).", "r²SCAN+rVV10 single point (9 atoms, 768 k-points, spin-polarised): 47 s on 16 vCPUs (AMD EPYC).", "Together these used 66 vCPU-minutes."]}}